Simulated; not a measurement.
{"formula": "SrPtCd", "space_group": "Pnma", "property": "optical response and colour of a metal", "method": {"name": "r²SCAN", "program": "dft", "known_error": "In our tests on 21 metals, its reflectance near 633 nm missed the measured one by 4 percentage points in the median, but by 19 to 28 in copper, TiN and AuAl₂, and in an earlier test by 38 in VN."}, "notes": ["The spectrum is that of independent particles, without local fields or spin–orbit coupling. The free electrons' damping isn't calculated, but taken as 0.1 eV. The transitions between bands are smeared by 0.1 eV, and their lifetimes, which would smooth peaks and dips, are left out.", "A reflectance is a flat surface's at normal incidence, and the colour is that of its mirror reflection in daylight. They and ε are means over polarisations. The film is free-standing and has that mean ε, and the sunlight is AM1.5G. The sphere is far smaller than the wavelength, and a value for a range is a mean over photon energy.", "The lowest plasmon is taken as the first energy at which ε₁ rises through zero with an ε₂ under 2, or under 5 if that zero is sharp. The strongest peak of energy loss can lie far higher."], "values": {"unscreened_plasma_energy_of_free_electrons_eV": 4.01, "least_unscreened_plasma_energy_over_polarisations_eV": 3.75, "polarisation_of_plasmon_and_onset": "along b", "lowest_plasmon_eV": 6.68, "interband_onset_eV": null, "reflectance_percent": {"450 nm": 49, "550 nm": 47, "633 nm": 52, "650 nm": 53}, "permittivity_at_633_nm": {"ε1": -2.5, "ε2": 14}, "interband_ε2": {"0.5 eV": 33, "0.75 eV": 39, "1 eV": 27, "1.25 eV": 24, "1.5 eV": 17, "2 eV": 13, "3 eV": 11, "5 eV": 3.4}, "plasmonic_quality_−ε1/ε2_at_633_nm": 0.18, "colour_CIELAB": {"L*": 75, "a*": 4, "b*": -1, "C*": 4}, "sunlight_absorbed_by_an_opaque_piece_percent": 44, "daylight_through_a_10_nm_film_percent": 34, "width_of_hyperbolic_range_eV": 0.0, "absorption_of_a_small_sphere_in_water_um2_per_um3": {"400 to 700 nm": 21, "700 to 1350 nm": 6.8}, "mean_interband_ε2_from_800_to_2500_nm": 28}, "structure": {"cell": {"a": 7.545, "b": 4.483, "c": 8.608}, "sites": [["Sr", "4c", 0.0287, 0.25, 0.1812], ["Pt", "4c", 0.2711, 0.25, 0.8782], ["Cd", "4c", 0.1444, 0.25, 0.5664]], "relaxed_in": "r²SCAN", "starting_structure": "a measured one from the Crystallography Open Database"}, "ground_state": {"method": "r²SCAN", "program": "dft", "energy_above_hull_meV_per_atom": 0, "magnetic_order": "none"}, "notes_on_the_results": {"notes": ["The free electrons' plasma energy is 4.01 eV (3.7 along a, 4.3 along b and 3.9 along c). The plasmon is given for light polarised along b, where the crystal conducts best. That polarisation's ε₁ first rises through zero at 2.25 eV, but with an ε₂ of 11 that is too damped to count as a plasmon. The lowest zero that is sharp, or has little loss, is the plasmon at 6.68 eV. By axis, the lowest plasmons are: 6.92 eV (a zero at 1.01 eV is too damped) along a, 6.68 eV (a zero at 2.25 eV is too damped) along b and 6.71 eV along c.", "Up to 8 eV, the mean ε₂ of the transitions between bands has a local peak of 41 at 0.7 eV. For light polarised along b, the ε₂ of the transitions between bands is already over 1 at 0.3 eV, the lowest energy that is looked at, so no onset is given. A clear window, in which it stays under 1 just above the plasmon, is looked for only where the plasmon lies under 5 eV.", "At 633 nm, depending on the polarisation, it reflects 50% along a, 51% along b and 56% along c, a contrast of 6 points.", "Between 0.5 and 5 eV, a small sphere of it in water absorbs with its most prominent peak at 4.88 eV, where its cross-section for each volume is 137 μm² per μm³ and ε is −2.4 + 3.0i for the polarisation that absorbs most. The sphere's plasmon needs ε₁ near −3.5 and a small ε₂.", "From 1.01 eV to 1.97 eV, ε₁ is negative for one polarisation and positive for another, and that is the widest of several such stretches. But to count as hyperbolic it has to be larger in size than ε₂ in both, and no such range is 0.05 eV wide. Within that stretch it comes nearest at 1.48 eV, where ε is 3.4 + 19i along a, −4.8 + 17i along b and −13 + 18i along c."]}, "run_times": {"this_property": ["r²SCAN single point with independent-particle optics (12 atoms, 224 k-points, 121 empty bands): 84 min on 4 vCPUs (AMD EPYC)."]}}